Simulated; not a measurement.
{"formula": "Y3FeSe", "space_group": "P2_1/m", "property": "magnetic moments under pressure", "method": {"name": "r²SCAN, from cells of slightly less and more volume with the shape and atoms relaxed, at 0 K", "program": "dft", "known_error": "In our tests of r²SCAN on three strongly magnetic metals, the net moment's fall with pressure was within 12% of the measured one in two of them, but three times too small in YFe₂, and in 29 crystals whose d ln m/d ln V was 1 or more, another meta-GGA found no magnetic order in half, and typically differed by a factor of two in the rest."}, "notes": ["The remaining notes are on the crystal's structure and ground state.", "r²SCAN can give a metal moments that are too large, or that the real one lacks, and can choose the wrong order."], "values": {"log_moment_slope_with_log_volume": 1.21, "hydrostatic_bulk_modulus_GPa": 51.8}, "structure": {"cell": {"a": 8.433, "b": 3.738, "c": 8.461, "beta": 110.19}, "sites": [["Y", "2e", 0.0787, 0.25, 0.2464], ["Y", "2e", 0.3048, 0.25, 0.9559], ["Y", "2e", 0.6582, 0.25, 0.3876], ["Fe", "2e", 0.071, 0.25, 0.5833], ["Se", "2e", 0.6335, 0.25, 0.736]], "relaxed_in": "r²SCAN", "starting_structure": "a calculated one from the Alexandria database"}, "ground_state": {"method": "r²SCAN", "program": "dft", "energy_above_hull_meV_per_atom": 86, "magnetic_order": "antiferromagnetic"}, "notes_on_the_results": {"notes": ["With 2% less and more volume (steps of 0.02 in ln V), and the shape and atoms relaxed, in the same magnetic order, the pressure changes by +1.02 and −1.05 GPa, which is a bulk modulus of 51.8 GPa. Each 1% of volume changes a by 0.55%, b by 0.15% and c by 0.47%, and the angles too.", "The integral of the spin density's size, which is 0.88 μB per atom, changes by −2.55% when squeezed and by +2.27% when stretched, so d ln m/d ln V is 1.21."]}, "run_times": {"this_property": ["r²SCAN relaxation in a fixed cell, 9 runs (20 atoms, 198 k-points, spin-polarised): from 86 s (2 steps) to 3.0 min (5 steps) on 16 vCPUs, summing to 20 min."]}}